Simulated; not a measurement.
{"formula": "GdAsS", "space_group": "Pnma", "property": "Bader charges", "method": {"name": "r²SCAN, with Bader's analysis of the density", "program": "our DFT code", "known_error": "In our tests on over 100 crystals, our DFT code's and VASP's mean charges of an element differed by 0.01 e in the median, and by about 0.3 e at most, in perchlorates, where our DFT code's match a calculation with all the electrons."}, "notes": ["A Bader charge is not an oxidation state: in a salt it's usually smaller, and in an alloy it also counts how the atoms share the space.", "Our own script averages the atoms' charges, and gives any maximum of the density on a bond between two like atoms of a non-metal or metalloid to those atoms.", "Electrons between the atoms, as in an electride, count as an atom's unless the density has a maximum there.", "The remaining notes are on the crystal's structure and ground state.", "r²SCAN can choose the wrong magnetic order in a metal."], "caution": "The crystal's structure or ground state is in some doubt; see the notes after the results.", "structure": {"cell": {"a": 17.126, "b": 3.844, "c": 3.894}, "sites": [["Gd", "4c", 0.1459, 0.25, 0.2344], ["As", "4c", 0.0018, 0.25, 0.7114], ["S", "4c", 0.3134, 0.25, 0.2371]], "relaxed_in": "r²SCAN", "starting_structure": "a calculated one from the Materials Project"}, "values": {"mean_charges_e": {"Gd": 1.84, "As": -0.53, "S": -1.3}, "mean_basin_volumes_Å3": {"Gd": 16.3, "As": 22.8, "S": 25.0}}, "ground_state": {"method": "r²SCAN", "program": "our DFT code", "energy_above_hull_meV_per_atom": 0, "magnetic_order": "antiferromagnetic"}, "notes_on_the_results": {"notes": ["The remaining notes are on the crystal's structure and ground state.", "In rougher runs, whose k-points may differ, another magnetic order has nearly the lowest one's energy, and a gap in r²SCAN that is about 0.6 eV wider.", "The ground state's bands, in r²SCAN, touch or overlap only slightly, and that functional can close a real gap."]}, "run_times": {"this_property": ["Our DFT code, r²SCAN single point with Bader charges (24 atoms, 180 k-points, spin-polarised): 98 s on 16 vCPUs (AMD EPYC)."]}}